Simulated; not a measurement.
{"step": "Ti(CH3)2Cp2* → Ti(cyclo[CCHCHCHCH])(CH3)2(Cp)* + H*", "abbreviations": {"Cp": "cyclopentadienyl, C5H5"}, "face": "C54-TiSi₂(111)", "about": "Part of a network of reactions for the thermal atomic layer deposition of TiSi2 on itself. The slab was cut from the crystal at rev-vdW-DF2's lattice (a = 4.805, b = 8.267, c = 8.541 Å), and is 6.9 Å thick, with its lowest 42% of atoms held and Si outermost. In rev-vdW-DF2 it had the lowest surface energy of 26 endings of 9 low-index faces that aren't polar, each in its smallest cell, at chemical potentials midway between those of the film's equilibria with its two neighbouring solids. In rev-vdW-DF2's tests of this slab with Cl, CO and an adatom, a finer k-mesh than the energies' moved an energy of adsorption by up to 0.01 eV (1.1%), a wider cell (where the site was the same) by 0.006 eV (0.5%), and more held layers by 0.04 eV (3.5%), where the percentages are of those energies' mean size. The film is taken to be this form of the crystal, though it may grow in another, or be amorphous.", "method": "Plane-wave PAW DFT in our DFT code. rev-vdW-DF2 made the structures and vibrations, from starts that learned potentials proposed, and r²SCAN+rVV10, optB88-vdW and RPBE are single points on those structures. optB88-vdW is close kin to rev-vdW-DF2, so their agreement shows little, and RPBE has no dispersion, so it binds large fragments too weakly. A star marks what is adsorbed. Each fragment is alone in its cell on a clean face, where a film that grows is crowded and rough. Energies are electronic, with no zero-point energy unless they say so. The slab is Ti32Si64, with its lowest 40 atoms held, in a cell of 1.82 nm² by 27.5 Å, with a dipole correction. Its k-mesh is 2×2 shifted for structures and 2×2 shifted for energies, which are extrapolated from a Gaussian smearing of 0.2 eV. Each energy had a search for lower electronic states. rev-vdW-DF2's also tested for a magnet, and the other methods have spin only where it found one. Wavenumbers are with the slab held still, so by the reduced mass the stretch of a bond to one of its atoms is too low, by up to about half where that atom is much the lighter. Reactants and products are each at their lowest found, and apart, from runs that aren't among those timed here. For a metal complex that any cycle doses, a whole silane, H2, O2, O3 and N2O, that is only among the forms in which it lands from the gas. Free molecules and solids were relaxed in rev-vdW-DF2 too, in cells and meshes of their own, and each method has one cutoff for them and the slab. Atoms count as bonded within 1.22 times the sum of their covalent radii plus 0.1 Å, and hollows of different stacking aren't told apart.", "search": "The learned potential PET-MAD began 18 scans and 40 guesses with the bonds half made, and refined the lowest, which it also tried at 24 other places. Another learned potential climbed from 32 copies of the lowest tops. DFT tried 4 of the lowest paths, and a lower one may exist. Moves between sites and conformers are taken to be faster than the step. One calculator jumped between all these structures, which is the likely cause of any warning on its trajectory's energy.", "known_errors": ["Against 15 barriers of small molecules on Ru, Rh, Ir and NiAl, derived from measurements (three are those of functionals that match molecular beams, one of them RPBE), the mean absolute error was 0.41 eV (46% of the mean size) in rev-vdW-DF2, 0.50 (55%) in r²SCAN+rVV10, 0.35 (39%) in optB88-vdW and 0.16 (18%) in RPBE. On average rev-vdW-DF2 put the 7 from the gas 0.56 eV (77%) too low, the 5 splittings on the surface 0.29 eV (31%) too low and the 3 recombinations 0.28 eV (22%) too high. In rev-vdW-DF2, 29 differences between them of over 0.2 eV (0.87 on average) were 58% off, and 86% had the right sign. So rev-vdW-DF2 missed our pass mark (0.2 eV and 25%, with differences under 50% off and 85% right in sign). RPBE met it. Trends between faces are barely tested. No measured case had a halogen, a precursor or a large ligand, or was on Mo or a silicide.", "In all 26 whole reactions that were checked against tabulated enthalpies (of metal halides, carbonyls and RuO₄), all four methods put the way from the gaseous precursor to the film too far uphill, by a mean 1.6 to 1.9 eV a molecule (47% to 57% of the mean size). Their spread doesn't show this error, and how it's shared among the steps is unknown.", "A random 162 steps were searched again on PET-MAD alone, about three times as hard and from another seed. In rev-vdW-DF2 its top was over 0.1 eV lower (about 14% of a typical barrier) in 24, and that much higher in 11. Only 10 of the lower ones were converged saddles that lead to the products, and those were at most 0.5 eV lower.", "As a test of the program alone, VASP made r²SCAN+rVV10 single points on the same structures for 1099 steps of smaller fragments without spin. Its barriers differed from our DFT code's by a mean 0.004 eV (0.6% of their mean size), and by at most 0.03."], "outcome": "The top is a saddle that was converged on DFT's forces, with a negative curvature along its mode. DFT relaxations from its two sides gave the structures before and after it. Those could stop at 0.05 eV/Å, so either may be a shelf and no true minimum.", "top_above_the_reactants_eV": {"rev-vdW-DF2": 0.97, "r²SCAN+rVV10": 1.1, "optB88-vdW": 1.14, "RPBE": 1.58, "range": "0.61 eV, 51% of their mean size (0.17 eV without RPBE)"}, "top_above_the_free_molecule_eV": {"rev-vdW-DF2": 0.3, "r²SCAN+rVV10": 0.39, "optB88-vdW": 0.33, "RPBE": 1.95, "range": "1.65 eV, 222% of their mean size (0.09 eV without RPBE)", "signs": "agree"}, "reaction_energy_eV": {"rev-vdW-DF2": -0.26, "r²SCAN+rVV10": -0.3, "optB88-vdW": -0.21, "RPBE": 0.19, "range": "0.49 eV, 204% of their mean size (0.09 eV without RPBE)", "signs": "differ, but only by RPBE's"}, "rates": {"about": "By transition-state theory, at kT/h over the highest in free energy of the top and the two sides, with no tunnelling, diffusion or count of equivalent paths. Where two fragments meet, a constant is per site, and is to be multiplied by both coverages. The adsorbate's atoms vibrate harmonically on a rigid slab, with imaginary modes and those under 50 cm⁻¹ raised to that, which understates the entropy of what is loosely bound.", "°C": [200, 300, 400], "forward": {"rev-vdW-DF2_zero_point_change_to_the_top_eV": -0.12, "rev-vdW-DF2_prefactor_over_the_top_at_300_°C_per_s": "1.7e+11", "log10_rate_constant_per_s": {"rev-vdW-DF2": [2.2, 3.8, 4.9], "r²SCAN+rVV10": [0.9, 2.7, 3.9], "optB88-vdW": [0.4, 2.3, 3.6], "RPBE": [-4.3, -1.6, 0.3], "range": [6.5, 5.4, 4.6], "range_without_RPBE": [1.8, 1.5, 1.3]}}, "backward": {"rev-vdW-DF2_zero_point_change_to_the_top_eV": -0.01, "rev-vdW-DF2_prefactor_over_the_top_at_300_°C_per_s": "7.2e+11", "log10_rate_constant_per_s": {"rev-vdW-DF2": [-1.2, 1.1, 2.7], "r²SCAN+rVV10": [-3.0, -0.4, 1.4], "optB88-vdW": [-2.4, 0.1, 1.8], "RPBE": [-2.9, -0.3, 1.5], "range": [1.8, 1.5, 1.3], "range_without_RPBE": [1.8, 1.5, 1.3]}}, "from_the_gas": {"about": "Of an ideal gas that is trapped at every collision, and then either leaves or takes this step, on 15 sites a nm².", "collisions_per_site_and_s_at_10_Pa": [5600.0, 5100.0, 4700.0], "log10_chance_per_collision": {"rev-vdW-DF2": [-8.6, -8.1, -7.7], "r²SCAN+rVV10": [-9.6, -8.9, -8.4], "optB88-vdW": [-8.9, -8.4, -8.0], "RPBE": [-26.1, -22.6, -20.1], "range": [17.5, 14.5, 12.4], "range_without_RPBE": [1.0, 0.8, 0.7]}}}, "in_rev-vdW-DF2": {"apart": {"Ti(CH3)2Cp2*": "no bond to the slab", "Ti(cyclo[CCHCHCHCH])(CH3)2(Cp)*": "C to 1 Si and 1 Ti", "H*": "H to 1 Si and 1 Ti"}, "along_the_path": {"before": {"eV_against_the_top_on_the_structures_mesh": -0.85, "parting_C12–H13_Å": 1.09, "bonded": "C to 1 Si"}, "top": {"eV_against_the_top_on_the_structures_mesh": 0.0, "parting_C12–H13_Å": 1.55, "bonded": "Ti to 1 Si; C to 1 Si; C to 1 Ti; H to 1 Si and 1 Ti"}, "after": {"eV_against_the_top_on_the_structures_mesh": -0.36, "parting_C12–H13_Å": 2.39, "bonded": "Ti to 1 Si; C to 1 Si; C to 1 Ti; H to 1 Si and 2 Ti"}}, "at_the_top": {"bonds_to_the_slab_Å": {"Ti1–Si(s)": [3.04], "C2–Si(s)": [1.98], "C12–Ti(s)": [2.32], "H13–Ti(s)": [1.81], "H13–Si(s)": [1.81]}, "own_bonds_Å": {"Ti1–C2": 2.44, "Ti1–H5": 1.9, "Ti1–C6": 2.27, "Ti1–C10": 2.35, "Ti1–C12": 2.39, "C10–C12": 1.44, "Ti1–C14": 2.3, "C12–C14": 1.44, "Ti1–C16": 2.32, "C14–C16": 1.43, "Ti1–C18": 2.37, "C10–C18": 1.42, "C16–C18": 1.41, "Ti1–C20": 2.38, "Ti1–C22": 2.34, "C20–C22": 1.42, "Ti1–C24": 2.38, "C22–C24": 1.42, "Ti1–C26": 2.41, "C24–C26": 1.41, "Ti1–C28": 2.41, "C20–C28": 1.41, "C26–C28": 1.42}, "bader_charge_e": -0.92, "bader_charges_e": {"Ti1": 1.62, "C2": -0.76, "C6": -0.33, "C10": -0.16, "C12": -0.4, "C14": -0.17, "C16": -0.15, "C18": -0.09, "C20": -0.12, "C22": -0.16, "C24": -0.15, "C26": -0.11, "C28": -0.12}, "work_function_eV": {"clean": 4.68, "with_it": 4.04}, "d_band_centre_of_the_bonded_atoms_when_clean_eV": 1.13, "largest_move_of_a_slab_atom_Å": 0.51, "wavenumbers_cm-1": "846i 36 45 59 66 88 123 158 183 187 219 227 254 264 275 287 303 321 351 357 370 428 432 470 583 593 596 605 632 664 682 728 795 801 809 815 817 823 832 832 835 850 855 899 905 911 1006 1012 1012 1026 1052 1057 1060 1110 1133 1148 1170 1247 1280 1297 1315 1339 1366 1370 1381 1418 1423 1426 1428 1433 1439 1520 2506 2924 2926 2986 3004 3007 3098 3106 3112 3123 3132 3140 3150 3161 3162", "structure_Å": "Ti1 0.00 0.00 3.20; C2 -1.12 -1.74 1.91; H3 -2.21 -1.84 1.92; H4 -0.69 -2.71 1.63; H5 -0.84 -1.70 3.02; C6 -0.20 -1.49 4.91; H7 0.30 -2.45 4.70; H8 0.27 -1.04 5.80; H9 -1.25 -1.71 5.16; C10 1.87 -1.19 2.42; H11 1.78 -2.22 2.09; C12 1.75 -0.03 1.56; H13 2.87 0.10 0.50; C14 1.89 1.08 2.46; H15 1.84 2.13 2.16; C16 2.16 0.62 3.78; H17 2.34 1.24 4.66; C18 2.17 -0.79 3.75; H19 2.35 -1.45 4.58; C20 -0.41 2.21 3.98; H21 0.42 2.88 4.18; C22 -1.06 2.04 2.73; H23 -0.81 2.54 1.80; C24 -2.10 1.08 2.91; H25 -2.80 0.75 2.15; C26 -2.07 0.65 4.26; H27 -2.72 -0.09 4.70; C28 -1.02 1.34 4.92; H29 -0.73 1.22 5.96; Si(s) -0.72 -0.64 0.31; Ti(s) 1.55 0.20 -0.73; Si(s) 3.86 1.52 -0.02"}}, "notes": ["Ti(CH3)2Cp2* is taken as it lands from the gas, with no full bond from its Ti to the slab. A form with one may be much lower, and may be the one in which it lands on another face.", "Whatever has over nine atoms other than H is in a wider cell than the rest. Each energy is taken against its own cell's clean slab.", "In RPBE the reactant lies above the free molecule at this structure, so that method's rates here mean little."], "run_times": ["a search for a fragment's poses with the learned potential PET-MAD (125 atoms): 930 s on 16 vCPUs (AMD EPYC).", "a search for a step's saddles with the learned potential PET-MAD (125 atoms): 1,558 s on 16 vCPUs (AMD EPYC).", "rev-vdW-DF2 search for a saddle and its ends in our DFT code, with the learned potential PET-MAD choosing the steps, 2 runs (125 atoms): 945 to 2,079 s each on 16 vCPUs (AMD EPYC).", "rev-vdW-DF2 relaxation of a slab in our DFT code (96 atoms): 48 s on 16 vCPUs (AMD EPYC).", "rev-vdW-DF2 single point on a slab in our DFT code, with a search for lower electronic states, 3 runs (96 to 125 atoms): 40 to 251 s each on 16 vCPUs (AMD EPYC).", "r²SCAN+rVV10 single point on a slab in our DFT code, with a search for lower electronic states, 2 runs (96 to 125 atoms): 135 to 266 s each on 16 vCPUs (AMD EPYC, Intel Xeon).", "optB88-vdW single point on a slab in our DFT code, with a search for lower electronic states, 2 runs (96 to 125 atoms): 49 to 66 s each on 16 vCPUs (AMD EPYC, Intel Xeon).", "RPBE single point on a slab in our DFT code, with a search for lower electronic states, 2 runs (96 to 125 atoms): 27 to 87 s each on 16 vCPUs (AMD EPYC, Intel Xeon).", "searches for saddles and their ends with a learned potential, and not DFT (125 atoms): 33 s on one shared H100.", "rev-vdW-DF2 force constants of an adsorbate by finite differences in our DFT code, 5 runs (125 atoms): 743 to 2,568 s each on 16 vCPUs (AMD EPYC, Intel Xeon)."]}